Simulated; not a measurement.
{"compound": "C4HF10Sb", "formula": "C4HF10Sb", "g_per_mol": 360.8, "smiles": "FC(F)(F)[C](F)(F)[SbH][C](F)(F)C(F)(F)F", "crystal": "The start is a measured structure (at 140 K, Krieft et al., 2024, doi:10.1039/d4dt02268h; COD 7717014). Some of its sites were disordered, and only one of each was kept. As it's used here, it's in P2_1/c and is made of molecules, with 4 C4HF10Sb in a primitive cell.", "method": "Plane-wave PAW DFT in VASP 6.6.1, at 520 eV, without spin–orbit coupling. rev-vdW-DF2 relaxed the crystal, with its cell and in its starting symmetry unless a mode at Γ proved clearly unstable, and the free molecule. r²SCAN-D4, r²SCAN+rVV10 and, in all but the dearest crystals, PBE0-D4 are single points on those structures. The compound is taken to stay this crystal and to evaporate whole: melting, other crystal forms, the loss of a ligand and decomposition weren't calculated, so a value doesn't show that it can be sublimed. Each molecule is in a cube that keeps it over 9 Å from its images, with a dipole correction. The crystal's k-mesh is 3×2×1 for its energies, in a primitive cell of 6.6×9.8×14.6 Å. PBE0's exact exchange is cut off at 7 Å in both phases. No larger or smaller molecule was tried in the vapour. Every method shares rev-vdW-DF2's harmonic vibrations. The crystal has no thermal expansion or disorder, which overstates the entropy of sublimation and the pressure. The gas is ideal, with one conformer and any mirror image. Above its melting point the real pressure is the liquid's, which is lower. The vibrations come from finite differences, of 0.007 Å in the gas and 0.007 Å in the crystal, in a cell of 192 atoms at one k-point, with Phonopy and no dipole–dipole correction. Imaginary modes count as real, and none as under 8 cm⁻¹. By our own approximation, each group that can turn has a weak further spring, so that its entropy tends to a free rotor's and doesn't grow without limit.", "known_errors": ["In a check against measurements, rev-vdW-DF2 met our marks for enthalpies and temperatures, but missed our mark for changes between like compounds. They're mostly halides, carbonyls, cyclopentadienyls and β-diketonates, with no amide or alkoxide. Some vibrations, single points and gases' shapes were redone after its first scores.", "On 69 measured crystals the enthalpy's mean error was 13% in rev-vdW-DF2, 13% in r²SCAN-D4, 19% in r²SCAN+rVV10 and 11% in PBE0-D4, with biases of +8%, +3%, +17% and +3%. Part of that is the measurements', as two of one compound differ by 13% on average, in the 39 that have several. In rev-vdW-DF2 the change between 92 like pairs was off by 14 kJ/mol (81% of its mean size), with the right sign in 40 of the 53 changes of 10 kJ/mol or more.", "On 29, the kelvins at which a measured pressure is reached were off by 8%, 12%, 8% and 12%, in that order of methods, and the pressures by a mean 1.0, 1.6, 1.0 and 1.7 powers of ten. For the 16 metal-organics, hypothetical packings included, log10 of the calculated pressure over the measured one averaged +1.2, +1.9, +0.1 and +2.4, and 9 M(acac)3's entropies of sublimation were 12 to 20% too high, which r²SCAN+rVV10's high enthalpies offset.", "Hypothetical packings were off by 24% in 25 enthalpies and 15% in 6 temperatures, in rev-vdW-DF2. The worst temperature, ZrBr4's, was off by -44%.", "A second DFT program, our DFT code, repeated 44 early crystals' static energies on the same structures. It differed by a mean 1.5% in r²SCAN+rVV10, but was always lower in rev-vdW-DF2: by 4 to 7% for compounds with carbon, and by up to 18% for halides.", "In small crystals, 680 eV (six tested) or finer grids (five) moved the static energies by 0.6% at most. Another 3 Å on the least vacuum and the mesh's least repeat (eleven) moved them by up to 0.3%, or 2% in SbI3. A larger cell for the vibrations moved six crystals' entropies by up to 1.6%, and their lowest optical modes by up to 7%, but in 39 whose first cell had forces of over 0.04 eV/Å it moved the entropy by up to 6%, and in 17 of those a low mode by 10 to 58%. ", "For a random 30 early molecules of over 35 atoms, a longer search of the gas's shapes, from another seed, gained at most 0.6 kJ/mol (0.3% of the static energy). "], "spin": {"net_unpaired_electrons": "0", "about": "No other spin of the crystal's own molecule was calculated."}, "sublimation": [{"change": "C4HF10Sb, crystal → C4HF10Sb, gas", "static_energy_kJ_per_mol": {"rev-vdW-DF2": 62.8, "r²SCAN-D4": 60.4, "r²SCAN+rVV10": 75.0, "PBE0-D4": 56.6, "range": "18.4 kJ/mol, 29% of their mean size"}, "enthalpy_at_298_K_kJ_per_mol": {"rev-vdW-DF2": 58.1, "r²SCAN-D4": 55.6, "r²SCAN+rVV10": 70.3, "PBE0-D4": 51.9, "range": "18.4 kJ/mol, 31% of their mean size"}, "entropy_at_298_K_and_1_bar_J_per_mol_K": 200, "zero_point_change_kJ_per_mol": -1.5}], "vapour_pressure_over_the_crystal": {"°C": [-100, -50, 0, 25], "log10_Pa": {"r²SCAN-D4": [-1.5, 2.4, 4.8, 5.7], "r²SCAN+rVV10": [-5.9, -1.0, 2.0, 3.1], "PBE0-D4": [-0.4, 3.3, 5.5, 6.4]}, "K_at_which_it_is_133_Pa_(1_Torr)": {"rev-vdW-DF2": 229, "r²SCAN-D4": 219, "r²SCAN+rVV10": 276, "PBE0-D4": 205, "range": "71 K, 31% of their mean size"}}, "parts_of_the_first_static_energy_kJ_per_mol": {"parting_the_rigid_molecules_in_rev-vdW-DF2": 64.0, "their_relaxing_in_the_gas_in_rev-vdW-DF2": -1.2, "the_D4_term_of_r²SCAN-D4": 35.3, "the_D4_term_of_PBE0-D4": 60.6}, "in_rev-vdW-DF2": {"mean_bonds_Å": {"measured": {"Sb–C": 2.216}, "relaxed_crystal": {"Sb–C": 2.271}, "gas": {"Sb–C": 2.265}}, "crystal": {"density_g_per_cm3": 2.673, "short_contacts_between_molecules_Å": {"Sb···F": 3.45, "Sb···H": 3.57, "F···F": 2.9}, "lowest_optical_modes_at_Γ_cm-1": "14i 14 15 17 21 25 25 27 27 30 31 36", "space_group": "P2_1/c", "hall_symbol": "-P 2ybc", "cell_Å_and_degrees": [6.551, 14.637, 10.021, 90.0, 111.051, 90.0], "fractional_sites": "Sb 0.5883 0.7364 0.2563; F 0.6844 0.4407 0.3697; F 0.6013 0.5131 0.1648; F 0.9105 0.5436 0.3414; F 0.8777 0.8937 0.5261; F 0.8952 0.9186 0.3138; F 0.1947 0.8880 0.4974; F 0.6722 0.6010 0.5077; F 0.3649 0.5760 0.3234; F 0.0141 0.7187 0.5260; F 0.0734 0.7416 0.3241; C 0.6964 0.5225 0.3091; C 0.9785 0.8681 0.4350; C 0.5825 0.5994 0.3609; C 0.9399 0.7657 0.3985; H 0.5002 0.7844 0.3844"}, "gas": {"C4HF10Sb": {"search": "The learned potential OrbMol-v2 relaxed 24 shaken starts, with any groups turned, and no other isomer tried. DFT relaxed the shape that it has in the crystal's start, and the potential's lowest. They ended within 0.3 kJ/mol.", "dipole_D": 2.41, "symmetry_within_0.3_Å": {"symmetry_number": 1, "is_chiral": true}, "lowest_modes_cm-1": "15 27 45 54 79 91 112 183 189 206 209 219", "structure_Å": "Sb 0.825 0.808 0.009; F -3.117 1.078 2.064; F -2.164 2.304 0.504; F -2.598 0.180 0.124; F 2.309 -2.304 -0.639; F 2.168 -0.965 -2.381; F 1.122 -2.901 -2.387; F -0.882 -0.521 2.208; F -0.437 1.629 2.536; F -0.374 -2.041 -0.163; F -0.614 -0.851 -2.020; C -2.200 1.067 1.071; C 1.477 -1.855 -1.611; C -0.796 0.692 1.582; C 0.255 -1.147 -0.989; H 1.845 -0.030 1.133"}}}, "run_times": ["r²SCAN single point on a molecule, to choose its spin, in VASP (16 atoms): 38 s on 16 vCPUs (AMD EPYC).", "rev-vdW-DF2 relaxation of a crystal and its cell in VASP (64 atoms): 604 s on 16 vCPUs (AMD EPYC).", "rev-vdW-DF2 force constants of a crystal by finite differences in VASP, 6 runs (192 atoms): 4,151 to 4,502 s each on 16 vCPUs (AMD EPYC, Intel Xeon).", "phonons and free energies from the force constants, in Phonopy (64 atoms): 3 s on 4 vCPUs (Intel Xeon).", "single points on a crystal, up to r²SCAN+rVV10, in VASP (64 atoms): 297 s on 16 vCPUs (AMD EPYC).", "single points on a crystal, up to PBE0, in VASP (64 atoms): 3,475 s on 16 vCPUs (Intel Xeon).", "rev-vdW-DF2 single point on a molecule in its crystal's shape, in VASP (16 atoms): 101 s on 16 vCPUs (Intel Xeon).", "a search of a molecule's shapes, with the learned potential OrbMol-v2 (16 atoms): 40 s on 8 vCPUs (AMD EPYC).", "rev-vdW-DF2 relaxation of a molecule in VASP, 2 runs (16 atoms): 516 to 615 s each on 16 vCPUs (AMD EPYC, Intel Xeon).", "rev-vdW-DF2 force constants of a molecule by finite differences in VASP, 2 runs (16 atoms): 1,706 to 1,750 s each on 16 vCPUs (Intel Xeon).", "single points on a molecule, up to r²SCAN+rVV10, in VASP (16 atoms): 188 s on 16 vCPUs (Intel Xeon).", "single points on a molecule, up to PBE0, in VASP (16 atoms): 175 s on 16 vCPUs (AMD EPYC)."]}